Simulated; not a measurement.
{"formula": "Sr2PbMnCl8", "space_group": "P2/m", "property": "magnetic ordering temperature, exchange couplings and magnons", "method": {"name": "r²SCAN+U+rVV10 (U = 1.7 eV on Mn) fit to collinear orders' energies, with a classical Monte Carlo", "program": "The DFT code and UppASD 6.0.2", "known_error": "On oxides and fluorides with a U it was mostly too low, and came within a quarter of the measured ordering temperature for 7 of 9 in our first test but only 1 of 11 in a second, where it gave 0.1 to 2 times the measured one, and it was far too high for a ferromagnetic iodide."}, "notes": ["These values belong to the calculated collinear order, which may well not be the real one, and another order would have others.", "The couplings are from the energies of collinear orders, with the relaxed crystal held. 14 runs were made, in cells of up to 24 atoms. The k-meshes have 16 to 27 points.", "The Curie–Weiss temperature is much rougher than an ordering temperature, and can have the wrong sign where couplings compete.", "A coupling's neighbours are the number of such pairs that an atom of its first site has, on average.", "With the same couplings, quantum spins S would have mean-field and Curie–Weiss temperatures (S + 1)/S times as large as these classical ones.", "With a U the couplings and magnons may still be too strong. Classical spins order too low, which can hide that in the temperature.", "The values leave out spin–orbit coupling.", "The remaining notes are on the crystal's structure and ground state.", "In our tests on five chlorides and bromides, the gap in r²SCAN with a U was up to 1.5 eV too narrow.", "With spin–orbit coupling a gap in r²SCAN+U+rVV10 is usually too narrow, so it needn't be nearer the real one than the gap without.", "r²SCAN+U+rVV10 can choose the wrong magnetic order, or give one to a crystal that really has none."], "caution": "Some of these results are doubtful; see the notes after them.", "values": {"neel_temperature_K": 1.1, "mean_field_temperature_K": 1.6, "curie_weiss_temperature_K": -1.3, "model_keeps_the_order": true, "magnon_bandwidth_meV": 0.18, "mean_spins_with_what_they_induce_μB": {"Mn": 5.0}, "chief_couplings": [{"pair": "Mn–Mn", "distance_Å": 6.31, "neighbours": 2, "spins": "opposed", "J_meV": -0.02}, {"pair": "Mn–Mn", "distance_Å": 6.48, "neighbours": 2, "spins": "parallel", "J_meV": 0.02}, {"pair": "Mn–Mn", "distance_Å": 8.53, "neighbours": 2, "spins": "opposed", "J_meV": -0.1}, {"pair": "Mn–Mn", "distance_Å": 9.02, "neighbours": 2, "spins": "opposed", "J_meV": -0.06}]}, "structure": {"cell": {"a": 6.313, "b": 8.53, "c": 6.483, "beta": 89.64}, "sites": [["Sr", "2i", 0, 0.2607, 0], ["Pb", "1g", 0.5, 0, 0.5], ["Mn", "1h", 0.5, 0.5, 0.5], ["Cl", "2m", 0.2479, 0, 0.8639], ["Cl", "2n", 0.266, 0.5, 0.8247], ["Cl", "4o", 0.2704, 0.2766, 0.3579]], "relaxed_in": "r²SCAN+U+rVV10 (U = 1.7 eV on Mn)", "starting_structure": "a calculated one from the Alexandria database"}, "ground_state": {"method": "r²SCAN+U+rVV10", "program": "dft", "energy_above_hull_meV_per_atom": 75, "magnetic_order": "antiferromagnetic", "kind_of_order_is_decided_in_this_method": false}, "notes_on_the_results": {"notes": ["They are fitted to E = −Σ J e·e over pairs of unit vectors, so a positive J favours parallel spins. There are 4 couplings, out to 9.0 Å, which take in those of longer bonds. The fit misses the energies by 0.00 meV per spin, where those energies span 0.37 meV per spin.", "All of one atom's couplings add up to: Mn +0.40 meV. In such a sum each counts as positive where it favours this order. In the model, parallel spins lie 0.37 meV per spin above this order, with the structure held.", "In the model this order is stable against every small turn, so no spiral, canting or other order lies lower.", "The order's stiffness depends on distant couplings, which stand in for all longer ones, so the Monte Carlo's figure is rough.", "The magnons are from linear spin-wave theory without anisotropy, and long waves travel at 0.14 km/s in the fastest direction and 0.04 in the slowest. But the long waves depend too much on distant couplings for that to be given as a value.", "The remaining notes are on the crystal's structure and ground state.", "The magnetic order is undecided, since the lowest states are too close to rank with confidence.", "The gap depends on the order: in r²SCAN+U+rVV10 and on the same k-points, another state, with a net moment of 5.0 μB per formula unit, has a gap that is 0.11 eV narrower."]}, "run_times": {"this_property": ["r²SCAN+U+rVV10 single point, 14 runs (24 atoms, spin-polarised): from 6 s to 20 s (both of those: 16 k-points) on 16 vCPUs, summing to 3.3 min.", "UppASD, classical Heisenberg Monte Carlo temperature scan with the model's ground state and spin waves (2 spins and 8 couplings per cell, supercells of some thousands of spins): 24 s on 16 vCPUs (AMD EPYC).", "Together these used 59 vCPU-minutes."]}}